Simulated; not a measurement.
{"formula": "In2AlP3", "space_group": "I-4m2", "property": "infrared spectrum", "method": {"name": "r²SCAN, from the harmonic vibrations at Γ and the Born charges", "program": "dft", "known_error": "In our tests of r²SCAN on 200 measured infrared and Raman lines of 41 crystals, half of the frequencies were within 1.6% and nine in ten within 7%, soft ones worst, but no intensity was compared with a measurement."}, "notes": ["By symmetry, the optical modes are 2A1, seen in Raman spectra alone; and 3B2 + 5E, seen in both Raman and infrared spectra.", "Only a few kinds of bond are examined in naming a mode's motion, so it may also stretch others.", "The lines are at their harmonic, transverse frequencies. Stability away from Γ wasn't calculated. Intensities are areas, averaged over directions and for a mole of the formula as it's written. A relative one has the largest as 100, and is null where symmetry forbids the line. Brackets give the direction of the field that is absorbed. Only the main shares of the kinetic energy are given.", "The remaining notes are on the crystal's structure and ground state.", "The gap in r²SCAN is typically 20 to 30% too narrow, by our tests."], "caution": "Some of these results are doubtful; see the notes after them.", "values": {"infrared_active_lines": 8, "strongest_line_cm-1": 402, "its_intensity_km_per_mol": 902, "total_intensity_km_per_mol": 2603, "highest_polar_longitudinal_frequency_cm-1": 434, "lines": [{"frequency_cm-1": 68, "symmetry": "E (⊥ c)", "relative_intensity": 0, "raman_active": true, "kinetic_energy": "In 86%"}, {"frequency_cm-1": 112, "symmetry": "E (⊥ c)", "relative_intensity": 2, "raman_active": true, "kinetic_energy": "P 41%, Al 41%, In 18%"}, {"frequency_cm-1": 155, "symmetry": "A1", "relative_intensity": null, "raman_active": true, "kinetic_energy": "In 91%"}, {"frequency_cm-1": 226, "symmetry": "B2 (∥ c)", "relative_intensity": 8, "raman_active": true, "kinetic_energy": "P 48%, Al 30%, In 23%"}, {"frequency_cm-1": 310, "symmetry": "E (⊥ c)", "relative_intensity": 93, "raman_active": true, "kinetic_energy": "P 83%, In 17%", "motion": "stretches In–P"}, {"frequency_cm-1": 316, "symmetry": "E (⊥ c)", "relative_intensity": 0, "raman_active": true, "kinetic_energy": "P 87%", "motion": "stretches In–P"}, {"frequency_cm-1": 329, "symmetry": "B2 (∥ c)", "relative_intensity": 49, "raman_active": true, "kinetic_energy": "P 85%", "motion": "stretches In–P"}, {"frequency_cm-1": 340, "symmetry": "A1", "relative_intensity": null, "raman_active": true, "kinetic_energy": "P 91%", "motion": "stretches In–P"}, {"frequency_cm-1": 402, "symmetry": "E (⊥ c)", "relative_intensity": 100, "raman_active": true, "kinetic_energy": "Al 51%, P 49%", "motion": "stretches Al–P"}, {"frequency_cm-1": 414, "symmetry": "B2 (∥ c)", "relative_intensity": 37, "raman_active": true, "kinetic_energy": "Al 60%, P 40%", "motion": "stretches Al–P"}]}, "structure": {"cell": {"a": 4.067, "c": 17.308}, "sites": [["In", "4e", 0, 0, 0.3377], ["Al", "2a", 0, 0, 0], ["P", "2c", 0, 0.5, 0.25], ["P", "4f", 0, 0.5, 0.5737]], "relaxed_in": "r²SCAN", "starting_structure": "a calculated one, made by putting other elements into a structure from the Materials Project or the Crystallography Open Database and relaxing it with the learned potential PET-OMat"}, "ground_state": {"method": "r²SCAN", "program": "dft", "energy_above_hull_meV_per_atom": 15, "magnetic_order": "none"}, "notes_on_the_results": {"notes": ["The second strongest line, at 310 cm⁻¹, is 93% as strong as the strongest, so a small error could make them change places.", "The Born charges, as means over directions and each element's atoms, are 2.50 for In, 2.33 for Al and −2.44 for P."]}, "run_times": {"this_property": ["r²SCAN DFPT Γ-point phonons, permittivity and Born charges with their ground state (6 atoms, 100 k-points, 600-point k-mesh for the density and further k-points of its own for the field's response): 53 s on 4 vCPUs (Intel Xeon 6975P-C)."]}}